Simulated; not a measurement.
{"formula": "VSe3", "space_group": "P2_1/m", "property": "orbital make-up of the electronic states", "method": {"name": "r²SCAN+rVV10, with Löwdin's projections of the states", "program": "our DFT code", "known_error": "In our tests on 61 crystals, our DFT code and VASP agreed within 0.05 eV on a centre and 1 point on a share nine times in ten, but another choice of orbitals often changes a share by 10 to 60% of itself, and typically moves a centre by 0.1 eV, or by 0.3 for an early metal's d and 0.7 for a metal's p."}, "notes": ["Our DFT code projects the states on free atoms' orbitals, made orthogonal by Löwdin's method, and our own script averages over energy, so counts and shares are approximate.", "A shell's centre is the mean energy of the middle 80% of its filled states, over all its element's atoms, and its marks are the means around their 10% and 90% points. Its count includes its share of the bonds, so a formally empty shell has one too.", "Energies are from the valence-band top, and states are counted down to −17 eV. A shell may have gaps between its marks, so its centre is a mean and needn't be a level. Weight in a distant band can pull a mark far out, and the centre too.", "The shares of the highest filled and the lowest empty state are means over any states that are degenerate with them. Those within 0.3 eV can differ, since a flatter band nearby can outweigh that state.", "The rest of the states lies in shells that aren't named, such as most elements' outer s, or in no orbital, as between the atoms. Most metals' empty p shells aren't projected on, so their neighbours' counts and shares take in part of that weight.", "These states are calculated without spin–orbit coupling, which would split Se 4p.", "The remaining notes are on the crystal's structure and ground state.", "A non-collinear magnetic order, of which none was calculated, may be lower.", "r²SCAN+rVV10 can choose the wrong magnetic order, or give one to a crystal that really has none."], "caution": "The crystal's structure or ground state is in some doubt; see the notes after the results.", "values": {"filled_shells": {"V 3d": {"electrons_per_atom": 3.8, "centre_eV": -1.92, "lower_mark_eV": -5.3, "upper_mark_eV": -0.4}, "Se 4p": {"electrons_per_atom": 4.3, "centre_eV": -3.45, "lower_mark_eV": -6.5, "upper_mark_eV": -1.2}}, "shares_within_0.3_eV_of_the_valence_band_top_percent": {"V 3d": 54, "Se 4p": 44, "the rest": 2}, "shares_within_0.3_eV_of_the_conduction_band_bottom_percent": {"Se 4p": 53, "V 3d": 40, "the rest": 7}, "shares_of_the_highest_filled_state_percent": {"V 3d": 51, "Se 4p": 48, "the rest": 2}, "shares_of_the_lowest_empty_state_percent": {"Se 4p": 54, "V 3d": 37, "the rest": 8}}, "structure": {"cell": {"a": 5.214, "b": 3.531, "c": 9.288, "beta": 97.74}, "sites": [["V", "2e", 0.2852, 0.25, 0.1535], ["Se", "2e", -0.1162, 0.25, 0.6722], ["Se", "2e", 0.4506, 0.25, 0.6851], ["Se", "2e", 0.7626, 0.25, 0.0445]], "relaxed_in": "r²SCAN+rVV10", "starting_structure": "a calculated one from the Alexandria database"}, "ground_state": {"method": "r²SCAN+rVV10", "program": "our DFT code", "energy_above_hull_meV_per_atom": 50, "magnetic_order": "antiferromagnetic"}, "notes_on_the_results": {"notes": ["The remaining notes are on the crystal's structure and ground state.", "The crystal's relaxation moved far from the starting structure.", "In its magnetic order, a distortion shifts atoms by up to 0.03 Å, which is averaged out in the structure that is given.", "Calculated moments can open a gap as narrow as this crystal's in one that is really a metal, as r²SCAN's do in TaSe₂, though a real gap may also be wider."]}, "run_times": {"this_property": ["Our DFT code, r²SCAN+rVV10 single point with density of states (32 atoms, 4×4×4 k-mesh, 294-point k-mesh for the density of states, spin-polarised): 9.1 min on 16 vCPUs (AMD EPYC)."]}}